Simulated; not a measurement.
{"formula": "K2LiNbO4", "space_group": "P2_1/c", "property": "band gap", "method": {"name": "HSE06, without phonons or spin–orbit coupling, but for the values that name the coupling", "program": "dft"}, "notes": ["Coordinates of k are in the reciprocal axes of the conventional cell."], "caution": "The crystal's structure or ground state is in some doubt; see the notes after the results.", "structure": {"cell": {"a": 5.728, "b": 8.417, "c": 10.808, "beta": 87.95}, "sites": [["K", "4e", 0.2533, 0.0122, 0.3779], ["K", "4e", 0.2154, 0.2614, 0.6331], ["Li", "4e", 0.216, -0.0083, 0.8247], ["Nb", "4e", 0.2986, 0.7148, 0.5921], ["O", "4e", 0.1001, 0.5696, 0.6684], ["O", "4e", 0.2836, 0.6998, 0.4213], ["O", "4e", 0.2303, 0.5727, 0.1297], ["O", "4e", 0.3964, 0.18, 0.8641]], "relaxed_in": "r²SCAN", "starting_structure": "a calculated one from the Materials Project"}, "values": {"band_gap_eV": 5.94, "gap_type": "direct", "valence_top_at": "Γ", "conduction_bottom_at": "Γ", "least_direct_gap_eV": 5.94, "band_gap_with_spin_orbit_eV": 5.94}, "ground_state": {"method": "r²SCAN", "program": "dft", "energy_above_hull_meV_per_atom": 18, "band_gap_eV": 4.99, "magnetic_order": "none"}, "notes_on_the_results": {"notes": ["The valence bands are as high at a point near k = (0.01, 0.01, −0.26), to within 0.01 eV.", "Spin–orbit coupling doesn't change the gap in r²SCAN on this structure, and so is taken not to change HSE06's.", "The remaining notes are on the crystal's structure and ground state.", "The crystal's relaxation moved far from the starting structure."], "on_the_method": {"known_error": "In our tests on 35 oxides of early transition metals to which it gave over 4 eV, HSE06's gap was always wider than the measured one, mostly an edge of absorption, by 1.0 eV on average."}}, "run_times": {"this_property": ["HSE06 single point with band energies (32 atoms, 18 k-points, bands at 8 k-points): 49 s on 16 vCPUs (Intel Xeon).", "r²SCAN+SOC single point with band energies (32 atoms, 24 k-points, with a search for the band edges over many further k-points): 33 s on 16 vCPUs (Intel Xeon).", "Together these used 22 vCPU-minutes.", "Of these, the runs added for a study of the band edges with spin–orbit coupling (methods run: r²SCAN+SOC) used 8.8 vCPU-minutes.", "A calculation may also rest on runs that weren't added for it."]}}